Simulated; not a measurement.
{"material": "amorphous In₀.₇Ti₀.₃O₁.₆₅ on GaN", "family": "amorphous insulators on GaN and silicon carbide", "design": {"channel": "GaN", "host": "In", "guest": "Ti", "share": 0.3, "nitrogen": 0}, "what": "one periodic stack of amorphous In₀.₇Ti₀.₃O₁.₆₅ and GaN(0001), with two interfaces", "formula": "Ga120In30Ti13H18N120O80", "method": "Quenched from the melt with the learned potential PET-MAD, and partly relaxed in r²SCAN with the channel's inner planes held. The barriers use this stack's line-up, HSE06 edges for the channel, and dielectric-dependent PBE0 edges for the vibrating glass. The channel is two mirrored halves, whose backs are capped with hydrogen and face each other across a gap.", "check_against_measurements": {"summary": "Barriers for holes were compared with 18 photoemission values from three groups, mostly of simple oxides on GaN. A change of insulator within one group's values was 0.63 eV off, against 1.03 eV for predicting no change, but among the metal oxides alone it was hardly better than predicting no change. Barriers for electrons failed the same check (1.6 eV off, no better than no change), and oxynitrides, the interface's own dipole and the other properties are unchecked.", "properties": {"barrier for holes": {"bar": "missed, with an error in a change of 0.63 eV, where 0.5 was allowed and predicting no change gives 1.03", "least_change_taken_as_resolved": "0.65 eV"}}, "failed": {"barrier for electrons": "an error in a change of 1.63 eV, against a bar of 0.50 and 1.60 for predicting no change"}}, "known_limit": "Against 12 measured cases on GaN and SiC, ten of this method's conduction edges were within about 0.8 eV, as often high as low. MgO's was about 3 eV too low, and that of an oxide of Al and Ti 1.5 eV too high. So a change in the barrier for electrons between insulators was no better than predicting none.", "caveats": ["By our own rule, a cell is partly crystallised if its cations' strongest Bragg peak is over half a perfect crystal's. Glassy ones have 0.15 to 0.4 of it, and some lie between.", "The hybrid's gaps of these glasses can miss those of real films by about 2 eV either way. Silica's is 9.9 eV against a measured 8.9 (Afanas'ev and Stesmans, 2000), and MgO's barriers on GaN are 2.3 eV for holes and 0.1 for electrons, against a measured 1.2 and 2.8 (Supardan and colleagues, 2019)."], "quench_ps": 13.8, "partly_crystallised": false, "strongest_bragg_peak_of_the_cations": 0.375, "barriers_ev": {"electrons": -0.333, "holes": 0.811}, "r2scan_gap_at_one_k_point_ev": 2.246, "largest_force_left_ev_angstrom": 0.045, "structure_from_learned_potential": {"lattice_angstrom": [[9.567, 5.524, 0.0], [-9.567, 5.524, 0.0], [0.0, 0.0, 46.656]], "sites_fractional": [["Ga", 0.0026, 0.5034, 0.6016], ["Ga", 0.1684, 0.8376, 0.6008], ["Ga", 0.9987, 0.0037, 0.6014], ["Ga", 0.1638, 0.3362, 0.6002], ["Ga", 0.3345, 0.67, 0.602], ["Ga", 0.3321, 0.1693, 0.6004], ["Ga", 0.5007, 0.5025, 0.5996], ["Ga", 0.6666, 0.8359, 0.6015], ["Ga", 0.5015, 0.0066, 0.6003], ["Ga", 0.6692, 0.3372, 0.6017], ["Ga", 0.8341, 0.6694, 0.5998], ["Ga", 0.8347, 0.1726, 0.6025], ["N", 0.1681, 0.6702, 0.5877], ["N", 0.3338, 0.0036, 0.587], ["N", 0.1648, 0.1692, 0.5871], ["N", 0.333, 0.5029, 0.5873], ["N", 0.5011, 0.8374, 0.5878], ["N", 0.5015, 0.3351, 0.5873], ["N", 0.6672, 0.6705, 0.5871], ["N", 0.8315, 0.0038, 0.5881], ["N", 0.6693, 0.1712, 0.5874], ["N", 0.8359, 0.5035, 0.5873], ["N", 0.0009, 0.8373, 0.5874], ["N", 0.9987, 0.3364, 0.5871], ["Ga", 0.1668, 0.6668, 0.546], ["Ga", 0.3333, 0.0003, 0.5455], ["Ga", 0.1662, 0.1668, 0.5456], ["Ga", 0.3329, 0.5005, 0.5457], ["Ga", 0.5, 0.8336, 0.546], ["Ga", 0.5006, 0.3333, 0.5457], ["Ga", 0.6669, 0.6675, 0.5455], ["Ga", 0.833, 0.0007, 0.5462], ["Ga", 0.6675, 0.1674, 0.5459], ["Ga", 0.8338, 0.5, 0.5458], ["Ga", 0.0005, 0.8341, 0.5458], ["Ga", 0.9993, 0.3335, 0.5457], ["N", 0.0, 0.5, 0.532], ["N", 0.1667, 0.8333, 0.532], ["N", 0.0, 0.0, 0.532], ["N", 0.1667, 0.3333, 0.532], ["N", 0.3333, 0.6667, 0.532], ["N", 0.3333, 0.1667, 0.532], ["N", 0.5, 0.5, 0.532], ["N", 0.6667, 0.8333, 0.532], ["N", 0.5, 0.0, 0.532], ["N", 0.6667, 0.3333, 0.532], ["N", 0.8333, 0.6667, 0.532], ["N", 0.8333, 0.1667, 0.532], ["Ga", 0.0, 0.5, 0.49], ["Ga", 0.1667, 0.8333, 0.49], ["Ga", 0.0, 0.0, 0.49], ["Ga", 0.1667, 0.3333, 0.49], ["Ga", 0.3333, 0.6667, 0.49], ["Ga", 0.3333, 0.1667, 0.49], ["Ga", 0.5, 0.5, 0.49], ["Ga", 0.6667, 0.8333, 0.49], ["Ga", 0.5, 0.0, 0.49], ["Ga", 0.6667, 0.3333, 0.49], ["Ga", 0.8333, 0.6667, 0.49], ["Ga", 0.8333, 0.1667, 0.49], ["N", 0.1667, 0.6667, 0.4763], ["N", 0.3333, 1.0, 0.4763], ["N", 0.1667, 0.1667, 0.4763], ["N", 0.3333, 0.5, 0.4763], ["N", 0.5, 0.8333, 0.4763], ["N", 0.5, 0.3333, 0.4763], ["N", 0.6667, 0.6667, 0.4763], ["N", 0.8333, 1.0, 0.4763], ["N", 0.6667, 0.1667, 0.4763], ["N", 0.8333, 0.5, 0.4763], ["N", 0.0, 0.8333, 0.4763], ["N", 1.0, 0.3333, 0.4763], ["Ga", 0.1667, 0.6667, 0.4344], ["Ga", 0.3333, 1.0, 0.4344], ["Ga", 0.1667, 0.1667, 0.4344], ["Ga", 0.3333, 0.5, 0.4344], ["Ga", 0.5, 0.8333, 0.4344], ["Ga", 0.5, 0.3333, 0.4344], ["Ga", 0.6667, 0.6667, 0.4344], ["Ga", 0.8333, 1.0, 0.4344], ["Ga", 0.6667, 0.1667, 0.4344], ["Ga", 0.8333, 0.5, 0.4344], ["Ga", 0.0, 0.8333, 0.4344], ["Ga", 1.0, 0.3333, 0.4344], ["N", 0.0, 0.5, 0.4206], ["N", 0.1667, 0.8333, 0.4206], ["N", 0.0, 0.0, 0.4206], ["N", 0.1667, 0.3333, 0.4206], ["N", 0.3333, 0.6667, 0.4206], ["N", 0.3333, 0.1667, 0.4206], ["N", 0.5, 0.5, 0.4206], ["N", 0.6667, 0.8333, 0.4206], ["N", 0.5, 0.0, 0.4206], ["N", 0.6667, 0.3333, 0.4206], ["N", 0.8333, 0.6667, 0.4206], ["N", 0.8333, 0.1667, 0.4206], ["Ga", 0.0, 0.5, 0.3787], ["Ga", 0.1667, 0.8333, 0.3787], ["Ga", 0.0, 0.0, 0.3787], ["Ga", 0.1667, 0.3333, 0.3787], ["Ga", 0.3333, 0.6667, 0.3787], ["Ga", 0.3333, 0.1667, 0.3787], ["Ga", 0.5, 0.5, 0.3787], ["Ga", 0.6667, 0.8333, 0.3787], ["Ga", 0.5, 0.0, 0.3787], ["Ga", 0.6667, 0.3333, 0.3787], ["Ga", 0.8333, 0.6667, 0.3787], ["Ga", 0.8333, 0.1667, 0.3787], ["N", 0.1667, 0.6667, 0.365], ["N", 0.3333, 1.0, 0.365], ["N", 0.1667, 0.1667, 0.365], ["N", 0.3333, 0.5, 0.365], ["N", 0.5, 0.8333, 0.365], ["N", 0.5, 0.3333, 0.365], ["N", 0.6667, 0.6667, 0.365], ["N", 0.8333, 1.0, 0.365], ["N", 0.6667, 0.1667, 0.365], ["N", 0.8333, 0.5, 0.365], ["N", 0.0, 0.8333, 0.365], ["N", 1.0, 0.3333, 0.365], ["H", 0.3333, 1.0, 0.3431], ["H", 0.1667, 0.1667, 0.3431], ["H", 0.3333, 0.5, 0.3431], ["H", 0.5, 0.8333, 0.3431], ["H", 0.6667, 0.6667, 0.3431], ["H", 0.6667, 0.1667, 0.3431], ["H", 0.8333, 0.5, 0.3431], ["H", 0.0, 0.8333, 0.3431], ["H", 1.0, 0.3333, 0.3431], ["Ga", 0.9968, 0.4956, 0.0003], ["Ga", 0.1683, 0.8312, 0.9999], ["Ga", 0.9988, 0.9976, 0.999], ["Ga", 0.1653, 0.3313, 0.0036], ["Ga", 0.3357, 0.668, 0.0011], ["Ga", 0.332, 0.162, 0.9994], ["Ga", 0.5021, 0.4964, 0.0008], ["Ga", 0.6674, 0.832, 0.0016], ["Ga", 0.503, 0.9978, 0.9979], ["Ga", 0.6667, 0.3297, 0.9988], ["Ga", 0.8334, 0.662, 0.0008], ["Ga", 0.8326, 0.1639, 0.9992], ["N", 0.166, 0.663, 0.0133], ["N", 0.335, 0.9957, 0.0132], ["N", 0.1653, 0.1625, 0.0136], ["N", 0.335, 0.5001, 0.0144], ["N", 0.5003, 0.8327, 0.0141], ["N", 0.4992, 0.3286, 0.0134], ["N", 0.6678, 0.6637, 0.0139], ["N", 0.8359, 0.0001, 0.0139], ["N", 0.6668, 0.1632, 0.0133], ["N", 0.8311, 0.496, 0.0142], ["N", 0.0008, 0.8326, 0.0132], ["N", 0.9977, 0.3314, 0.0144], ["Ga", 0.1664, 0.6662, 0.0555], ["Ga", 0.3342, 0.9994, 0.055], ["Ga", 0.1666, 0.1651, 0.0556], ["Ga", 0.3342, 0.5007, 0.0561], ["Ga", 0.5001, 0.8342, 0.0557], ["Ga", 0.5001, 0.3323, 0.0553], ["Ga", 0.667, 0.6663, 0.0558], ["Ga", 0.8344, 0.0009, 0.0555], ["Ga", 0.6666, 0.1661, 0.055], ["Ga", 0.8325, 0.499, 0.0557], ["Ga", 0.0003, 0.8337, 0.0553], ["Ga", 0.9987, 0.333, 0.056], ["N", 0.0, 0.5, 0.0694], ["N", 0.1667, 0.8333, 0.0694], ["N", 0.0, 0.0, 0.0694], ["N", 0.1667, 0.3333, 0.0694], ["N", 0.3333, 0.6667, 0.0694], ["N", 0.3333, 0.1667, 0.0694], ["N", 0.5, 0.5, 0.0694], ["N", 0.6667, 0.8333, 0.0694], ["N", 0.5, 0.0, 0.0694], ["N", 0.6667, 0.3333, 0.0694], ["N", 0.8333, 0.6667, 0.0694], ["N", 0.8333, 0.1667, 0.0694], ["Ga", 0.0, 0.5, 0.1113], ["Ga", 0.1667, 0.8333, 0.1113], ["Ga", 0.0, 0.0, 0.1113], ["Ga", 0.1667, 0.3333, 0.1113], ["Ga", 0.3333, 0.6667, 0.1113], ["Ga", 0.3333, 0.1667, 0.1113], ["Ga", 0.5, 0.5, 0.1113], ["Ga", 0.6667, 0.8333, 0.1113], ["Ga", 0.5, 0.0, 0.1113], ["Ga", 0.6667, 0.3333, 0.1113], ["Ga", 0.8333, 0.6667, 0.1113], ["Ga", 0.8333, 0.1667, 0.1113], ["N", 0.1667, 0.6667, 0.1251], ["N", 0.3333, 1.0, 0.1251], ["N", 0.1667, 0.1667, 0.1251], ["N", 0.3333, 0.5, 0.1251], ["N", 0.5, 0.8333, 0.1251], ["N", 0.5, 0.3333, 0.1251], ["N", 0.6667, 0.6667, 0.1251], ["N", 0.8333, 1.0, 0.1251], ["N", 0.6667, 0.1667, 0.1251], ["N", 0.8333, 0.5, 0.1251], ["N", 0.0, 0.8333, 0.1251], ["N", 1.0, 0.3333, 0.1251], ["Ga", 0.1667, 0.6667, 0.167], ["Ga", 0.3333, 1.0, 0.167], ["Ga", 0.1667, 0.1667, 0.167], ["Ga", 0.3333, 0.5, 0.167], ["Ga", 0.5, 0.8333, 0.167], ["Ga", 0.5, 0.3333, 0.167], ["Ga", 0.6667, 0.6667, 0.167], ["Ga", 0.8333, 1.0, 0.167], ["Ga", 0.6667, 0.1667, 0.167], ["Ga", 0.8333, 0.5, 0.167], ["Ga", 0.0, 0.8333, 0.167], ["Ga", 1.0, 0.3333, 0.167], ["N", 0.0, 0.5, 0.1807], ["N", 0.1667, 0.8333, 0.1807], ["N", 0.0, 0.0, 0.1807], ["N", 0.1667, 0.3333, 0.1807], ["N", 0.3333, 0.6667, 0.1807], ["N", 0.3333, 0.1667, 0.1807], ["N", 0.5, 0.5, 0.1807], ["N", 0.6667, 0.8333, 0.1807], ["N", 0.5, 0.0, 0.1807], ["N", 0.6667, 0.3333, 0.1807], ["N", 0.8333, 0.6667, 0.1807], ["N", 0.8333, 0.1667, 0.1807], ["Ga", 0.0, 0.5, 0.2227], ["Ga", 0.1667, 0.8333, 0.2227], ["Ga", 0.0, 0.0, 0.2227], ["Ga", 0.1667, 0.3333, 0.2227], ["Ga", 0.3333, 0.6667, 0.2227], ["Ga", 0.3333, 0.1667, 0.2227], ["Ga", 0.5, 0.5, 0.2227], ["Ga", 0.6667, 0.8333, 0.2227], ["Ga", 0.5, 0.0, 0.2227], ["Ga", 0.6667, 0.3333, 0.2227], ["Ga", 0.8333, 0.6667, 0.2227], ["Ga", 0.8333, 0.1667, 0.2227], ["N", 0.1667, 0.6667, 0.2364], ["N", 0.3333, 1.0, 0.2364], ["N", 0.1667, 0.1667, 0.2364], ["N", 0.3333, 0.5, 0.2364], ["N", 0.5, 0.8333, 0.2364], ["N", 0.5, 0.3333, 0.2364], ["N", 0.6667, 0.6667, 0.2364], ["N", 0.8333, 1.0, 0.2364], ["N", 0.6667, 0.1667, 0.2364], ["N", 0.8333, 0.5, 0.2364], ["N", 0.0, 0.8333, 0.2364], ["N", 1.0, 0.3333, 0.2364], ["H", 0.3333, 1.0, 0.2582], ["H", 0.1667, 0.1667, 0.2582], ["H", 0.3333, 0.5, 0.2582], ["H", 0.5, 0.8333, 0.2582], ["H", 0.6667, 0.6667, 0.2582], ["H", 0.6667, 0.1667, 0.2582], ["H", 0.8333, 0.5, 0.2582], ["H", 0.0, 0.8333, 0.2582], ["H", 1.0, 0.3333, 0.2582], ["O", 0.9272, 0.8689, 0.7988], ["O", 0.9682, 0.2888, 0.9053], ["O", 0.1649, 0.0167, 0.6907], ["O", 0.0057, 0.1959, 0.6885], ["Ti", 0.7981, 0.403, 0.8174], ["O", 0.4291, 0.3703, 0.8063], ["Ti", 0.0244, 0.339, 0.6689], ["In", 0.8865, 0.4228, 0.7348], ["O", 0.3152, 0.6809, 0.7391], ["O", 0.6621, 0.7903, 0.9093], ["O", 0.4035, 0.7944, 0.8974], ["O", 0.5078, 0.0259, 0.6398], ["O", 0.8142, 0.8122, 0.6881], ["O", 0.6445, 0.3896, 0.8375], ["In", 0.3168, 0.4519, 0.8292], ["O", 0.1828, 0.521, 0.8498], ["In", 0.0065, 0.8492, 0.6642], ["Ti", 0.5329, 0.8193, 0.8118], ["O", 0.3166, 0.1678, 0.6395], ["O", 0.1727, 0.8482, 0.6404], ["O", 0.7471, 0.5618, 0.8894], ["O", 0.4049, 0.4354, 0.6968], ["O", 0.4396, 0.1321, 0.8507], ["In", 0.8325, 0.3249, 0.9334], ["Ti", 0.3327, 0.4956, 0.949], ["O", 0.3331, 0.1305, 0.7918], ["O", 0.8447, 0.661, 0.9607], ["In", 0.526, 0.8409, 0.9345], ["In", 0.576, 0.5569, 0.7811], ["Ti", 0.0121, 0.3001, 0.7734], ["O", 0.9133, 0.6197, 0.7427], ["O", 0.6694, 0.0094, 0.6875], ["O", 0.014, 0.5044, 0.6413], ["In", 0.8425, 0.0125, 0.6692], ["O", 0.1541, 0.3361, 0.6397], ["O", 0.6675, 0.3179, 0.9598], ["In", 0.5224, 0.3415, 0.7171], ["O", 0.4516, 0.4917, 0.8651], ["O", 0.6577, 0.8253, 0.6421], ["In", 0.1774, 0.6748, 0.6682], ["Ti", 0.828, 0.9067, 0.8292], ["O", 0.855, 0.1803, 0.9599], ["O", 0.1945, 0.2839, 0.8586], ["O", 0.0012, 0.6824, 0.6866], ["O", 0.3525, 0.664, 0.9602], ["O", 0.9107, 0.0823, 0.8391], ["O", 0.5109, 0.9946, 0.9583], ["O", 0.9683, 0.8885, 0.7346], ["In", 0.9499, 0.6919, 0.8732], ["O", 0.6328, 0.2227, 0.8007], ["O", 0.4812, 0.4919, 0.9613], ["O", 0.1663, 0.7719, 0.8658], ["O", 0.3968, 0.8381, 0.8318], ["Ti", 0.3043, 0.8129, 0.7576], ["O", 0.1659, 0.175, 0.9115], ["In", 0.4939, 0.1624, 0.9359], ["O", 0.3365, 0.0098, 0.9095], ["Ti", 0.8266, 0.7038, 0.7229], ["Ti", 0.4815, 0.2266, 0.8175], ["O", 0.741, 0.528, 0.7905], ["O", 0.497, 0.4983, 0.639], ["O", 0.9794, 0.5036, 0.9606], ["In", 0.6208, 0.3491, 0.8801], ["O", 0.8287, 0.6671, 0.6396], ["O", 0.4524, 0.636, 0.8018], ["O", 0.2916, 0.4795, 0.9107], ["In", 0.2869, 0.4926, 0.7246], ["O", 0.6913, 0.3467, 0.6405], ["Ti", 0.1681, 0.0235, 0.7297], ["O", 0.8446, 0.1343, 0.7604], ["O", 0.6627, 0.2236, 0.9054], ["O", 0.1493, 0.808, 0.9598], ["O", 0.3317, 0.1931, 0.7371], ["O", 0.8641, 0.3338, 0.8429], ["O", 0.8671, 0.3587, 0.6901], ["O", 0.6319, 0.8134, 0.8434], ["O", 0.3416, 0.8537, 0.6869], ["O", 0.4462, 0.3051, 0.9042], ["In", 0.6456, 0.1215, 0.7646], ["O", 0.7014, 0.5341, 0.6975], ["In", 0.844, 0.5094, 0.6646], ["Ti", 0.2866, 0.25, 0.7739], ["O", 0.2369, 0.9119, 0.7391], ["In", 0.8121, 0.8067, 0.9374], ["In", 0.9442, 0.6955, 0.7869], ["O", 0.172, 0.3484, 0.9638], ["In", 0.88, 0.9639, 0.7645], ["O", 0.4826, 0.9217, 0.774], ["In", 0.3386, 0.0261, 0.6672], ["In", 0.3747, 0.9414, 0.8713], ["In", 0.2133, 0.615, 0.8912], ["In", 0.1694, 0.9998, 0.9308], ["O", 0.3414, 0.6848, 0.6411], ["O", 0.1675, 0.4924, 0.6875], ["O", 0.1592, 0.7325, 0.7852], ["In", 0.6404, 0.6691, 0.8741], ["O", 0.0219, 0.5854, 0.9075], ["O", 0.1701, 0.3377, 0.7943], ["O", 0.9517, 0.6031, 0.8279], ["O", 0.9939, 0.9966, 0.9579], ["O", 0.3221, 0.1386, 0.9607], ["O", 0.8525, 0.799, 0.8563], ["Ti", 0.3093, 0.334, 0.8907], ["In", 0.5017, 0.8564, 0.6633], ["In", 0.1752, 0.6805, 0.8268], ["O", 0.6697, 0.2851, 0.7381], ["O", 0.5048, 0.1974, 0.6867], ["In", 0.6523, 0.6458, 0.6639], ["O", 0.8472, 0.1866, 0.6424], ["O", 0.9754, 0.9887, 0.6403], ["In", 0.0201, 0.1874, 0.937], ["O", 0.9877, 0.8108, 0.9151], ["O", 0.4049, 0.4351, 0.7538], ["O", 0.7035, 0.7007, 0.7477], ["O", 0.1028, 0.1309, 0.7594], ["O", 0.9134, 0.388, 0.7836], ["In", 0.9937, 0.2692, 0.8612], ["Ti", 0.0018, 0.6663, 0.9416], ["In", 0.3208, 0.3348, 0.6595], ["O", 0.7115, 0.9074, 0.7949], ["O", 0.0742, 0.3979, 0.7411], ["O", 0.6757, 0.8414, 0.963], ["In", 0.6747, 0.188, 0.6691]]}, "structure_after_r2scan": {"lattice_angstrom": [[9.567, 5.524, 0.0], [-9.567, 5.524, 0.0], [0.0, 0.0, 46.656]], "sites_fractional": [["Ga", 0.003, 0.5017, 0.6016], ["Ga", 0.1686, 0.8358, 0.6009], ["Ga", 0.9988, 0.0015, 0.6016], ["Ga", 0.1637, 0.3342, 0.6002], ["Ga", 0.3345, 0.6681, 0.602], ["Ga", 0.3323, 0.1673, 0.6005], ["Ga", 0.5, 0.5005, 0.6001], ["Ga", 0.6664, 0.8337, 0.6014], ["Ga", 0.502, 0.0048, 0.6003], ["Ga", 0.6692, 0.3355, 0.6018], ["Ga", 0.8345, 0.6677, 0.5998], ["Ga", 0.8349, 0.1709, 0.6024], ["N", 0.1684, 0.6687, 0.5877], ["N", 0.3342, 0.002, 0.5872], ["N", 0.1649, 0.1673, 0.5873], ["N", 0.3328, 0.501, 0.5875], ["N", 0.5013, 0.8357, 0.5879], ["N", 0.5015, 0.3339, 0.5876], ["N", 0.6671, 0.6683, 0.5874], ["N", 0.8319, 0.002, 0.5882], ["N", 0.6695, 0.1698, 0.5875], ["N", 0.8362, 0.5018, 0.5874], ["N", 0.0013, 0.8358, 0.5875], ["N", 0.9989, 0.3348, 0.5872], ["Ga", 0.1669, 0.6668, 0.546], ["Ga", 0.3334, 0.0002, 0.5456], ["Ga", 0.1662, 0.1666, 0.5457], ["Ga", 0.333, 0.5003, 0.5457], ["Ga", 0.5001, 0.8335, 0.546], ["Ga", 0.5006, 0.3332, 0.5458], ["Ga", 0.6667, 0.6672, 0.5455], ["Ga", 0.8331, 0.0006, 0.5462], ["Ga", 0.6676, 0.1674, 0.5459], ["Ga", 0.8339, 0.4998, 0.5458], ["Ga", 0.0005, 0.834, 0.5458], ["Ga", 0.9994, 0.3334, 0.5457], ["N", 0.0, 0.5, 0.532], ["N", 0.1667, 0.8333, 0.532], ["N", 0.0, 0.0, 0.532], ["N", 0.1667, 0.3333, 0.532], ["N", 0.3333, 0.6667, 0.532], ["N", 0.3333, 0.1667, 0.532], ["N", 0.5, 0.5, 0.532], ["N", 0.6667, 0.8333, 0.532], ["N", 0.5, 0.0, 0.532], ["N", 0.6667, 0.3333, 0.532], ["N", 0.8333, 0.6667, 0.532], ["N", 0.8333, 0.1667, 0.532], ["Ga", 0.0, 0.5, 0.49], ["Ga", 0.1667, 0.8333, 0.49], ["Ga", 0.0, 0.0, 0.49], ["Ga", 0.1667, 0.3333, 0.49], ["Ga", 0.3333, 0.6667, 0.49], ["Ga", 0.3333, 0.1667, 0.49], ["Ga", 0.5, 0.5, 0.49], ["Ga", 0.6667, 0.8333, 0.49], ["Ga", 0.5, 0.0, 0.49], ["Ga", 0.6667, 0.3333, 0.49], ["Ga", 0.8333, 0.6667, 0.49], ["Ga", 0.8333, 0.1667, 0.49], ["N", 0.1667, 0.6667, 0.4763], ["N", 0.3333, 1.0, 0.4763], ["N", 0.1667, 0.1667, 0.4763], ["N", 0.3333, 0.5, 0.4763], ["N", 0.5, 0.8333, 0.4763], ["N", 0.5, 0.3333, 0.4763], ["N", 0.6667, 0.6667, 0.4763], ["N", 0.8333, 1.0, 0.4763], ["N", 0.6667, 0.1667, 0.4763], ["N", 0.8333, 0.5, 0.4763], ["N", 0.0, 0.8333, 0.4763], ["N", 1.0, 0.3333, 0.4763], ["Ga", 0.1667, 0.6667, 0.4344], ["Ga", 0.3333, 1.0, 0.4344], ["Ga", 0.1667, 0.1667, 0.4344], ["Ga", 0.3333, 0.5, 0.4344], ["Ga", 0.5, 0.8333, 0.4344], ["Ga", 0.5, 0.3333, 0.4344], ["Ga", 0.6667, 0.6667, 0.4344], ["Ga", 0.8333, 1.0, 0.4344], ["Ga", 0.6667, 0.1667, 0.4344], ["Ga", 0.8333, 0.5, 0.4344], ["Ga", 0.0, 0.8333, 0.4344], ["Ga", 1.0, 0.3333, 0.4344], ["N", 0.0, 0.5, 0.4206], ["N", 0.1667, 0.8333, 0.4206], ["N", 0.0, 0.0, 0.4206], ["N", 0.1667, 0.3333, 0.4206], ["N", 0.3333, 0.6667, 0.4206], ["N", 0.3333, 0.1667, 0.4206], ["N", 0.5, 0.5, 0.4206], ["N", 0.6667, 0.8333, 0.4206], ["N", 0.5, 0.0, 0.4206], ["N", 0.6667, 0.3333, 0.4206], ["N", 0.8333, 0.6667, 0.4206], ["N", 0.8333, 0.1667, 0.4206], ["Ga", 0.0, 0.5, 0.3787], ["Ga", 0.1667, 0.8333, 0.3787], ["Ga", 0.0, 0.0, 0.3787], ["Ga", 0.1667, 0.3333, 0.3787], ["Ga", 0.3333, 0.6667, 0.3787], ["Ga", 0.3333, 0.1667, 0.3787], ["Ga", 0.5, 0.5, 0.3787], ["Ga", 0.6667, 0.8333, 0.3787], ["Ga", 0.5, 0.0, 0.3787], ["Ga", 0.6667, 0.3333, 0.3787], ["Ga", 0.8333, 0.6667, 0.3787], ["Ga", 0.8333, 0.1667, 0.3787], ["N", 0.1667, 0.6667, 0.365], ["N", 0.3333, 1.0, 0.365], ["N", 0.1667, 0.1667, 0.365], ["N", 0.3333, 0.5, 0.365], ["N", 0.5, 0.8333, 0.365], ["N", 0.5, 0.3333, 0.365], ["N", 0.6667, 0.6667, 0.365], ["N", 0.8333, 1.0, 0.365], ["N", 0.6667, 0.1667, 0.365], ["N", 0.8333, 0.5, 0.365], ["N", 0.0, 0.8333, 0.365], ["N", 1.0, 0.3333, 0.365], ["H", 0.3333, 1.0, 0.3431], ["H", 0.1667, 0.1667, 0.3431], ["H", 0.3333, 0.5, 0.3431], ["H", 0.5, 0.8333, 0.3431], ["H", 0.6667, 0.6667, 0.3431], ["H", 0.6667, 0.1667, 0.3431], ["H", 0.8333, 0.5, 0.3431], ["H", 0.0, 0.8333, 0.3431], ["H", 1.0, 0.3333, 0.3431], ["Ga", 0.9972, 0.4974, 0.0008], ["Ga", 0.1673, 0.832, 0.0001], ["Ga", 0.9978, 0.998, 0.999], ["Ga", 0.1646, 0.3313, 0.0037], ["Ga", 0.3351, 0.6685, 0.0013], ["Ga", 0.332, 0.1628, 0.9994], ["Ga", 0.502, 0.4976, 0.0006], ["Ga", 0.6668, 0.8331, 0.0016], ["Ga", 0.5022, 0.9984, 0.9981], ["Ga", 0.6669, 0.3309, 0.9988], ["Ga", 0.8325, 0.6628, 0.0011], ["Ga", 0.8323, 0.1657, 0.999], ["N", 0.1661, 0.6647, 0.0135], ["N", 0.3345, 0.9964, 0.0133], ["N", 0.165, 0.1627, 0.0137], ["N", 0.3346, 0.5004, 0.0144], ["N", 0.5, 0.8335, 0.0142], ["N", 0.4994, 0.3299, 0.0133], ["N", 0.6672, 0.6646, 0.0141], ["N", 0.8353, 0.0014, 0.0138], ["N", 0.6665, 0.1642, 0.0133], ["N", 0.831, 0.497, 0.0143], ["N", 0.0002, 0.8332, 0.0134], ["N", 0.9977, 0.3325, 0.0145], ["Ga", 0.1665, 0.6665, 0.0556], ["Ga", 0.3341, 0.9995, 0.0551], ["Ga", 0.1665, 0.1651, 0.0556], ["Ga", 0.3342, 0.5007, 0.0561], ["Ga", 0.5001, 0.8344, 0.0558], ["Ga", 0.5002, 0.3326, 0.0552], ["Ga", 0.6668, 0.6663, 0.0558], ["Ga", 0.8343, 0.0011, 0.0555], ["Ga", 0.6665, 0.1662, 0.055], ["Ga", 0.8323, 0.4991, 0.0558], ["Ga", 0.0002, 0.8338, 0.0554], ["Ga", 0.9986, 0.333, 0.056], ["N", 0.0, 0.5, 0.0694], ["N", 0.1667, 0.8333, 0.0694], ["N", 0.0, 0.0, 0.0694], ["N", 0.1667, 0.3333, 0.0694], ["N", 0.3333, 0.6667, 0.0694], ["N", 0.3333, 0.1667, 0.0694], ["N", 0.5, 0.5, 0.0694], ["N", 0.6667, 0.8333, 0.0694], ["N", 0.5, 0.0, 0.0694], ["N", 0.6667, 0.3333, 0.0694], ["N", 0.8333, 0.6667, 0.0694], ["N", 0.8333, 0.1667, 0.0694], ["Ga", 0.0, 0.5, 0.1113], ["Ga", 0.1667, 0.8333, 0.1113], ["Ga", 0.0, 0.0, 0.1113], ["Ga", 0.1667, 0.3333, 0.1113], ["Ga", 0.3333, 0.6667, 0.1113], ["Ga", 0.3333, 0.1667, 0.1113], ["Ga", 0.5, 0.5, 0.1113], ["Ga", 0.6667, 0.8333, 0.1113], ["Ga", 0.5, 0.0, 0.1113], ["Ga", 0.6667, 0.3333, 0.1113], ["Ga", 0.8333, 0.6667, 0.1113], ["Ga", 0.8333, 0.1667, 0.1113], ["N", 0.1667, 0.6667, 0.1251], ["N", 0.3333, 1.0, 0.1251], ["N", 0.1667, 0.1667, 0.1251], ["N", 0.3333, 0.5, 0.1251], ["N", 0.5, 0.8333, 0.1251], ["N", 0.5, 0.3333, 0.1251], ["N", 0.6667, 0.6667, 0.1251], ["N", 0.8333, 1.0, 0.1251], ["N", 0.6667, 0.1667, 0.1251], ["N", 0.8333, 0.5, 0.1251], ["N", 0.0, 0.8333, 0.1251], ["N", 1.0, 0.3333, 0.1251], ["Ga", 0.1667, 0.6667, 0.167], ["Ga", 0.3333, 1.0, 0.167], ["Ga", 0.1667, 0.1667, 0.167], ["Ga", 0.3333, 0.5, 0.167], ["Ga", 0.5, 0.8333, 0.167], ["Ga", 0.5, 0.3333, 0.167], ["Ga", 0.6667, 0.6667, 0.167], ["Ga", 0.8333, 1.0, 0.167], ["Ga", 0.6667, 0.1667, 0.167], ["Ga", 0.8333, 0.5, 0.167], ["Ga", 0.0, 0.8333, 0.167], ["Ga", 1.0, 0.3333, 0.167], ["N", 0.0, 0.5, 0.1807], ["N", 0.1667, 0.8333, 0.1807], ["N", 0.0, 0.0, 0.1807], ["N", 0.1667, 0.3333, 0.1807], ["N", 0.3333, 0.6667, 0.1807], ["N", 0.3333, 0.1667, 0.1807], ["N", 0.5, 0.5, 0.1807], ["N", 0.6667, 0.8333, 0.1807], ["N", 0.5, 0.0, 0.1807], ["N", 0.6667, 0.3333, 0.1807], ["N", 0.8333, 0.6667, 0.1807], ["N", 0.8333, 0.1667, 0.1807], ["Ga", 0.0, 0.5, 0.2227], ["Ga", 0.1667, 0.8333, 0.2227], ["Ga", 0.0, 0.0, 0.2227], ["Ga", 0.1667, 0.3333, 0.2227], ["Ga", 0.3333, 0.6667, 0.2227], ["Ga", 0.3333, 0.1667, 0.2227], ["Ga", 0.5, 0.5, 0.2227], ["Ga", 0.6667, 0.8333, 0.2227], ["Ga", 0.5, 0.0, 0.2227], ["Ga", 0.6667, 0.3333, 0.2227], ["Ga", 0.8333, 0.6667, 0.2227], ["Ga", 0.8333, 0.1667, 0.2227], ["N", 0.1667, 0.6667, 0.2364], ["N", 0.3333, 1.0, 0.2364], ["N", 0.1667, 0.1667, 0.2364], ["N", 0.3333, 0.5, 0.2364], ["N", 0.5, 0.8333, 0.2364], ["N", 0.5, 0.3333, 0.2364], ["N", 0.6667, 0.6667, 0.2364], ["N", 0.8333, 1.0, 0.2364], ["N", 0.6667, 0.1667, 0.2364], ["N", 0.8333, 0.5, 0.2364], ["N", 0.0, 0.8333, 0.2364], ["N", 1.0, 0.3333, 0.2364], ["H", 0.3333, 1.0, 0.2582], ["H", 0.1667, 0.1667, 0.2582], ["H", 0.3333, 0.5, 0.2582], ["H", 0.5, 0.8333, 0.2582], ["H", 0.6667, 0.6667, 0.2582], ["H", 0.6667, 0.1667, 0.2582], ["H", 0.8333, 0.5, 0.2582], ["H", 0.0, 0.8333, 0.2582], ["H", 1.0, 0.3333, 0.2582], ["O", 0.9245, 0.864, 0.7994], ["O", 0.9696, 0.2909, 0.9049], ["O", 0.1645, 0.0099, 0.6917], ["O", 0.0051, 0.19, 0.6885], ["Ti", 0.7878, 0.3978, 0.8183], ["O", 0.421, 0.3605, 0.8067], ["Ti", 0.0234, 0.332, 0.6687], ["In", 0.8833, 0.415, 0.734], ["O", 0.3122, 0.6728, 0.7397], ["O", 0.6601, 0.7975, 0.9088], ["O", 0.3894, 0.7813, 0.8986], ["O", 0.5079, 0.0196, 0.6399], ["O", 0.814, 0.8061, 0.6887], ["O", 0.6325, 0.3812, 0.8384], ["In", 0.3102, 0.4449, 0.8296], ["O", 0.1694, 0.5088, 0.8505], ["In", 0.0064, 0.8433, 0.6649], ["Ti", 0.5263, 0.8139, 0.812], ["O", 0.3188, 0.1642, 0.6398], ["O", 0.1717, 0.8431, 0.6407], ["O", 0.7397, 0.5667, 0.8906], ["O", 0.3958, 0.4183, 0.6984], ["O", 0.4265, 0.1172, 0.8508], ["In", 0.8358, 0.3317, 0.9328], ["Ti", 0.3297, 0.4945, 0.9492], ["O", 0.3238, 0.1186, 0.7929], ["O", 0.8412, 0.6625, 0.961], ["In", 0.5195, 0.8379, 0.9347], ["In", 0.5679, 0.5488, 0.7814], ["Ti", 0.0032, 0.2992, 0.7755], ["O", 0.9067, 0.6087, 0.7432], ["O", 0.6696, 0.0023, 0.6877], ["O", 0.0136, 0.4999, 0.6414], ["In", 0.8415, 0.006, 0.6688], ["O", 0.1533, 0.3312, 0.6397], ["O", 0.6684, 0.3197, 0.9598], ["In", 0.5209, 0.3312, 0.7168], ["O", 0.4444, 0.4911, 0.8657], ["O", 0.6588, 0.8216, 0.6421], ["In", 0.1769, 0.6685, 0.6685], ["Ti", 0.8238, 0.905, 0.829], ["O", 0.855, 0.1845, 0.9597], ["O", 0.1898, 0.2767, 0.8589], ["O", 0.0002, 0.6749, 0.6872], ["O", 0.3478, 0.662, 0.9607], ["O", 0.9076, 0.0831, 0.8375], ["O", 0.5093, 0.994, 0.9585], ["O", 0.9662, 0.8779, 0.736], ["In", 0.9419, 0.6907, 0.8735], ["O", 0.6257, 0.2156, 0.8015], ["O", 0.4805, 0.4938, 0.9612], ["O", 0.1569, 0.7615, 0.8669], ["O", 0.3864, 0.825, 0.8327], ["Ti", 0.2996, 0.8026, 0.7587], ["O", 0.1629, 0.1717, 0.9121], ["In", 0.4942, 0.1626, 0.936], ["O", 0.3357, 0.0069, 0.9101], ["Ti", 0.823, 0.6956, 0.7233], ["Ti", 0.4714, 0.2151, 0.8185], ["O", 0.7336, 0.5222, 0.7919], ["O", 0.4942, 0.4957, 0.6397], ["O", 0.9802, 0.5076, 0.9613], ["In", 0.6199, 0.3551, 0.8812], ["O", 0.8298, 0.6629, 0.6397], ["O", 0.4479, 0.6293, 0.8032], ["O", 0.2836, 0.4738, 0.9111], ["In", 0.2773, 0.4806, 0.7253], ["O", 0.6895, 0.3415, 0.6408], ["Ti", 0.1678, 0.0154, 0.7307], ["O", 0.8416, 0.131, 0.7627], ["O", 0.6632, 0.2277, 0.9056], ["O", 0.1444, 0.8088, 0.9601], ["O", 0.3348, 0.1851, 0.7386], ["O", 0.8537, 0.329, 0.8442], ["O", 0.8647, 0.3508, 0.6899], ["O", 0.6289, 0.8188, 0.8439], ["O", 0.341, 0.8472, 0.6871], ["O", 0.4422, 0.3034, 0.9047], ["In", 0.6397, 0.1139, 0.7657], ["O", 0.6987, 0.5262, 0.6975], ["In", 0.8436, 0.5035, 0.6646], ["Ti", 0.2817, 0.2407, 0.7744], ["O", 0.2356, 0.9023, 0.7396], ["In", 0.8083, 0.8075, 0.9369], ["In", 0.9373, 0.6879, 0.787], ["O", 0.171, 0.3462, 0.964], ["In", 0.8803, 0.9606, 0.7651], ["O", 0.4782, 0.9128, 0.7756], ["In", 0.3372, 0.019, 0.6672], ["In", 0.3657, 0.9298, 0.872], ["In", 0.1976, 0.6019, 0.8921], ["In", 0.1682, 0.9978, 0.9313], ["O", 0.3407, 0.6805, 0.6411], ["O", 0.165, 0.4849, 0.688], ["O", 0.1528, 0.7218, 0.7856], ["In", 0.632, 0.6713, 0.874], ["O", 0.0047, 0.5742, 0.9082], ["O", 0.1586, 0.3275, 0.7957], ["O", 0.9431, 0.5988, 0.8287], ["O", 0.9908, 0.996, 0.958], ["O", 0.3221, 0.1389, 0.9608], ["O", 0.845, 0.797, 0.8565], ["Ti", 0.3039, 0.3295, 0.891], ["In", 0.5012, 0.85, 0.6636], ["In", 0.165, 0.6713, 0.8276], ["O", 0.6674, 0.2778, 0.739], ["O", 0.5042, 0.186, 0.6874], ["In", 0.6549, 0.6423, 0.6636], ["O", 0.8469, 0.1817, 0.6424], ["O", 0.9773, 0.9841, 0.6407], ["In", 0.0173, 0.1869, 0.9368], ["O", 0.9848, 0.81, 0.9152], ["O", 0.3903, 0.4267, 0.7555], ["O", 0.6972, 0.6878, 0.7477], ["O", 0.1023, 0.1189, 0.7592], ["O", 0.9079, 0.3883, 0.7852], ["In", 0.9908, 0.2693, 0.8604], ["Ti", 0.996, 0.6664, 0.9421], ["In", 0.3189, 0.329, 0.66], ["O", 0.7061, 0.8951, 0.7945], ["O", 0.0658, 0.391, 0.7422], ["O", 0.6694, 0.8352, 0.963], ["In", 0.674, 0.1809, 0.6689]]}, "definitions": "The barrier for holes is the channel's valence edge less the insulator's, and that for electrons is the insulator's conduction edge less the channel's. By our own rule, the glass's valence edge passes over one filled level for every 20 anions, which in oxides usually puts it 0.2 to 0.7 eV under the highest, and with nitrogen can put it further. Its conduction edge passes over up to as many empty levels that are spread over fewer than ten atoms.", "run_times": ["r²SCAN and HSE06 on the channel's crystal (4 atoms): 11 s on 16 vCPUs (Intel Xeon).", "melt, quench and vibrations of the glass with PET-MAD, 6 runs (114 atoms): 1,608 to 2,922 s each on 4 vCPUs (AMD EPYC, Intel Xeon).", "r²SCAN relaxation of the glass in the DFT code, 6 runs (114 atoms): 262 to 987 s each on 16 vCPUs (AMD EPYC, Intel Xeon).", "levels of the glass in the DFT code, once with HSE06 and twice with dielectric-dependent PBE0, 6 runs (114 atoms): 445 to 1,328 s each on 16 vCPUs (AMD EPYC, Intel Xeon).", "melt and quench of the insulator on the channel with PET-MAD, 10 runs (291 atoms): 790 to 1,537 s each on 16 vCPUs (AMD EPYC, Intel Xeon).", "r²SCAN relaxation of the stack in the DFT code, 10 runs (381 atoms): 541 to 957 s each on 16 vCPUs (AMD EPYC, Intel Xeon)."]}